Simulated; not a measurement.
{"material": "amorphous Hf₄₄Nb₃₀Zr₁₆Ta₁₀ oxide", "family": "amorphous high-κ oxides", "design": {"base": "Hf", "second": "Ta", "second_percent": 10, "third": "Nb", "third_percent": 30, "fourth": "Zr", "fourth_percent": 16, "nitrogen": 0}, "nominal_atomic_percent": {"Hf": 13.75, "Nb": 9.38, "O": 68.75, "Ta": 3.12, "Zr": 5.0}, "method": "One cell of this glass, which learned potentials quenched from the melt and DFT then relaxed. One cell's values scatter about the glass's. Springs kept the hot anions from pairing. So fast a quench leaves more disorder than a real glass has, and the composition may really crystallise or unmix. VASP then calculated the cells in r²SCAN+rVV10 at one k-point, without spin. A cell counts as relaxed if no force is over 0.15 eV/Å. A learned potential proposes how the ions follow a strain or a field, and directions in which it slides are pinned. That can leave one cell's modulus a fifth too high. The moduli are Voigt's averages, an upper bound. Neighbours are counted within 1.32 times the cation's usual distance to its three nearest anions, and their means are over the cations. The mean bond length averages each kind of bond's median. The formation energy is from the elements' crystals and molecules, whose runs had their own cutoff and k-meshes, with no correction. The electrons' responses are plain r²SCAN's. The spectrum is of independent electrons on a finer mesh, with the empty bands raised by HSE06's shift. Tauc's line is fitted where α is 30,000 to 200,000 per cm, and no gap is given where it ends well below the cells' lowest transitions. The index is at 633 nm, from ε∞ in a finite field, with that spectrum's dispersion.", "check_against_measurements": {"summary": "Against measurements on dense films and bulk glasses of oxides and oxynitrides, this method's mean error, and its root-mean-square error in a change, were: density 1% low and 5% (45 cases); Young's modulus 18% low and 21% (29 cases); index 1% high and 3% (34 cases); dielectric constant κ 3% low and 37% (76 cases); Tauc gap 13% low and 23% (31 cases, and 1 with no value). Over amorphous materials of all sorts, they were 1% high and 2% for 50 bond lengths, and 1% high and 13% for 53 coordination numbers. No formation energy or thermal conductivity was compared.", "properties": {"density": {"bar": "met", "least_change_taken_as_resolved": "12%"}, "Young's modulus": {"bar": "missed, with an error in a change of 21% (23% among films), against a bar of 11% and 64% for predicting no change", "least_change_taken_as_resolved": "26%"}, "refractive index": {"bar": "missed, with an error in a change of 4.1% among films, against a bar of 3.5% and 19% for predicting no change", "least_change_taken_as_resolved": "7%"}, "dielectric constant κ": {"bar": "missed, with an error in a change of 37% (45% among films), against a bar of 15% and 90% for predicting no change", "least_change_taken_as_resolved": "57%"}, "Tauc gap": {"bar": "missed, with an error in a change of 23%, against a bar of 9% and 39% for predicting no change", "least_change_taken_as_resolved": "26%"}, "mean bond length": {"bar": "missed, with an error in a change of 2.7% among films, against a bar of 2% and 22% for predicting no change", "least_change_taken_as_resolved": "4%"}, "mean coordination number": {"bar": "missed, with an error in a change of 13% (15% among films), against a bar of 10% and 69% for predicting no change", "least_change_taken_as_resolved": "17%"}}}, "atoms_in_the_cell": {"Hf": 13, "Nb": 9, "O": 66, "Ta": 3, "Zr": 5}, "density_g_per_cm3": 7.116, "youngs_modulus_gpa": 115.414, "mean_coordination": 6.3, "mean_bond_length_angstrom": 2.062, "formation_energy_ev_per_atom": -3.367, "static_dielectric_constant": 20.967, "refractive_index": 2.156, "tauc_gap_ev": 4.541, "bulk_modulus_gpa": 101.32, "shear_modulus_gpa": 44.046, "electronic_dielectric_constant": 4.469, "hse06_gap_between_levels_at_gamma_ev": 4.675, "failures": [], "structure_from_the_learned_potential": {"cubic_cell_side_angstrom": 10.712, "positions_angstrom": {"Hf": [[6.713, 0.574, 2.26], [7.777, 9.032, 7.76], [1.379, 0.407, 9.972], [8.802, 10.411, 10.597], [7.892, 6.083, 9.539], [5.701, 0.829, 9.685], [10.45, 9.147, 3.463], [8.704, 5.839, 5.023], [2.011, 3.215, 2.497], [4.949, 5.731, 3.875], [10.312, 2.804, 5.722], [8.044, 7.744, 1.685], [0.44, 5.741, 7.233]], "Nb": [[0.688, 9.411, 7.172], [6.186, 3.839, 1.025], [1.85, 0.664, 4.807], [3.242, 0.269, 1.78], [4.948, 0.584, 5.89], [10.483, 3.264, 9.712], [7.347, 2.91, 4.083], [7.969, 3.314, 7.752], [5.137, 7.703, 9.904]], "O": [[7.341, 1.217, 0.387], [10.615, 6.573, 5.315], [8.738, 4.118, 9.499], [1.104, 3.837, 6.534], [7.582, 7.314, 5.963], [2.303, 5.94, 6.177], [0.451, 0.938, 6.049], [8.188, 2.552, 5.932], [5.009, 0.717, 7.671], [0.84, 4.876, 2.946], [6.714, 7.451, 8.462], [6.666, 7.182, 0.285], [9.762, 2.493, 7.919], [1.277, 7.139, 0.493], [3.644, 3.843, 8.319], [1.832, 10.527, 8.059], [9.053, 6.51, 3.095], [3.953, 7.374, 0.59], [3.149, 4.405, 4.009], [6.743, 2.315, 8.558], [9.826, 8.988, 1.534], [5.082, 2.66, 10.623], [0.619, 4.822, 9.084], [5.878, 10.251, 3.916], [9.28, 3.914, 4.073], [3.31, 9.403, 2.755], [9.448, 4.69, 6.55], [8.451, 9.004, 4.001], [9.185, 6.263, 0.518], [3.506, 1.031, 9.822], [5.165, 9.478, 9.653], [2.197, 9.7, 0.588], [9.527, 6.593, 8.398], [0.002, 9.627, 9.597], [1.011, 7.707, 7.989], [1.488, 2.382, 9.244], [3.338, 6.796, 3.104], [2.865, 3.976, 0.741], [9.531, 9.493, 7.06], [5.918, 2.042, 5.185], [8.216, 1.392, 3.394], [6.404, 4.868, 10.244], [4.857, 4.907, 5.863], [6.432, 9.684, 6.34], [6.903, 4.877, 4.354], [1.056, 7.737, 3.057], [3.412, 10.304, 5.343], [0.973, 2.458, 4.154], [7.451, 9.646, 1.371], [4.983, 0.326, 1.145], [5.248, 5.022, 2.023], [5.147, 7.396, 5.209], [8.599, 8.414, 9.884], [1.005, 9.286, 5.331], [5.984, 2.483, 2.68], [0.884, 0.005, 3.241], [3.25, 1.942, 5.84], [7.917, 3.877, 1.839], [6.469, 7.409, 3.084], [7.079, 5.052, 7.656], [4.327, 6.853, 8.41], [10.18, 1.221, 10.369], [7.541, 10.564, 8.969], [3.161, 1.511, 3.239], [0.048, 3.569, 0.875], [1.914, 1.561, 1.081]], "Ta": [[2.517, 7.951, 1.671], [6.649, 8.636, 4.576], [3.239, 2.971, 9.916]], "Zr": [[3.154, 3.875, 6.304], [10.572, 7.641, 9.898], [5.641, 6.398, 6.946], [1.722, 6.141, 4.255], [9.68, 4.816, 2.064]]}}, "structure_relaxed_by_dft": {"cubic_cell_side_angstrom": 10.674, "positions_angstrom": {"Hf": [[6.728, 0.56, 2.276], [7.767, 8.963, 7.741], [1.341, 0.395, 9.895], [8.77, 10.375, 10.549], [7.863, 6.051, 9.514], [5.7, 0.798, 9.66], [10.386, 9.091, 3.444], [8.674, 5.826, 5.04], [1.994, 3.222, 2.49], [4.927, 5.714, 3.862], [10.309, 2.768, 5.686], [7.998, 7.712, 1.698], [0.449, 5.718, 7.22]], "Nb": [[0.687, 9.382, 7.111], [6.168, 3.796, 1.025], [1.87, 0.611, 4.706], [3.267, 0.323, 1.612], [4.921, 0.601, 5.887], [10.447, 3.239, 9.662], [7.33, 2.911, 4.077], [7.944, 3.303, 7.705], [5.104, 7.66, 9.888]], "O": [[7.35, 1.247, 0.402], [10.577, 6.57, 5.324], [8.703, 4.088, 9.464], [1.117, 3.825, 6.488], [7.563, 7.322, 5.961], [2.326, 5.918, 6.19], [0.494, 0.901, 5.999], [8.2, 2.52, 5.899], [4.919, 0.749, 7.68], [0.84, 4.888, 2.951], [6.662, 7.4, 8.442], [6.639, 7.139, 0.294], [9.75, 2.472, 7.89], [1.283, 7.107, 0.488], [3.634, 3.774, 8.32], [1.846, 10.483, 8.01], [9.022, 6.513, 3.109], [3.956, 7.368, 0.641], [3.14, 4.402, 3.991], [6.73, 2.295, 8.522], [9.803, 8.924, 1.492], [5.052, 2.614, 10.592], [0.633, 4.816, 9.07], [5.844, 10.249, 3.93], [9.26, 3.929, 4.068], [3.282, 9.464, 2.692], [9.425, 4.66, 6.543], [8.388, 9.001, 3.946], [9.151, 6.247, 0.52], [3.463, 0.943, 9.966], [5.14, 9.43, 9.604], [2.116, 9.671, 0.573], [9.485, 6.563, 8.367], [10.629, 9.609, 9.517], [0.999, 7.688, 7.956], [1.489, 2.358, 9.176], [3.339, 6.824, 3.133], [2.884, 4.044, 0.752], [9.491, 9.468, 6.987], [5.911, 2.069, 5.212], [8.227, 1.411, 3.388], [6.371, 4.825, 10.204], [4.847, 4.866, 5.837], [6.389, 9.657, 6.351], [6.888, 4.876, 4.355], [1.053, 7.707, 3.048], [3.406, 10.242, 5.308], [0.963, 2.45, 4.105], [7.445, 9.612, 1.345], [5.059, 0.273, 1.118], [5.237, 4.983, 2.028], [5.119, 7.377, 5.217], [8.547, 8.368, 9.82], [1.022, 9.222, 5.268], [5.955, 2.449, 2.69], [0.814, 0.011, 3.184], [3.246, 1.921, 5.756], [7.881, 3.872, 1.865], [6.413, 7.4, 3.078], [7.05, 5.027, 7.601], [4.273, 6.784, 8.422], [10.137, 1.24, 10.342], [7.506, 10.517, 8.938], [3.149, 1.49, 3.152], [0.047, 3.57, 0.875], [1.896, 1.649, 1.024]], "Ta": [[2.496, 7.96, 1.679], [6.6, 8.619, 4.585], [3.2, 2.952, 9.951]], "Zr": [[3.164, 3.838, 6.31], [10.532, 7.615, 9.874], [5.576, 6.366, 6.946], [1.73, 6.137, 4.267], [9.661, 4.81, 2.069]]}}, "run_times": ["melt and quench on the learned potential PET-MAD-S 1.6 (with VASP's single points, to correct its pressure), 6 runs (96 to 99 atoms): 4,127 to 12,843 s each on 4 vCPUs (AMD EPYC, Intel Xeon).", "r²SCAN+rVV10 relaxation in VASP, 6 runs (96 to 99 atoms): 256 to 2,530 s each on 16 vCPUs (AMD EPYC, Intel Xeon).", "r²SCAN response to a field in VASP, 4 runs (96 to 99 atoms): 1,507 to 3,408 s each on 16 vCPUs (AMD EPYC, Intel Xeon).", "r²SCAN+rVV10 force constants in VASP, 4 runs (96 to 99 atoms): 522 to 1,183 s each on 16 vCPUs (AMD EPYC, Intel Xeon).", "r²SCAN+rVV10 elastic constants in VASP, 5 runs (96 to 99 atoms): 623 to 1,358 s each on 16 vCPUs (AMD EPYC, Intel Xeon).", "HSE06 levels in VASP, 4 runs (96 to 99 atoms): 148 to 311 s each on 16 vCPUs (AMD EPYC, Intel Xeon).", "r²SCAN optical spectrum in VASP, 4 runs (96 to 99 atoms): 500 to 960 s each on 16 vCPUs (AMD EPYC, Intel Xeon).", "r²SCAN response to a field in VASP (again, by damped steps, as the Born charges had missed their sum rule) (99 atoms): 7,185 s on 16 vCPUs (AMD EPYC).", "r²SCAN+rVV10 elastic constants in VASP, with no result: 769 s on 16 vCPUs (AMD EPYC)."]}